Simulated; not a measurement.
{"material": "amorphous SiO₂/largely crystalline HfO₂ with an oxide layer of 50% Ga and 50% Sc", "family": "dipole layers between amorphous silica and largely crystalline hafnia", "design": {"dopant": "Ga", "codopant": "Sc", "share": 50}, "added_cations_1e14_per_cm2": {"Ga": 3.63, "Sc": 3.63}, "method": "Learned potentials made this structure. NEP89 quenched the two films, and PET-MAD relaxed them, and then, with every mass set to 25 u, melted the middle of the stack at 5000 K, held it at 3200 K for 4.5 ps, cooled it to 1400 K in 9 ps and then to 100 K, and relaxed it. r²SCAN at 500 eV (PAW, Γ point, dipole correction) then relaxed it for up to 12 steps, towards 0.12 eV/Å. Atoms tagged 0 stayed where the potentials put them, and those tagged 2 moved as one body. The undoped stacks' and crystalline oxides' values were calculated beforehand in the DFT code, with the same PAW files. A threshold shift is the vacuum step of a blank, which is the same stack with a layer of HfO₂, less this stack's.", "check_against_measurements": "This method missed its check: for six elements, differences between mean shifts were 0.32 V off, where 0.25 was allowed and predicting no change gives 0.44. That supports a large change's direction, and not its size. The other quantities are unchecked. No measured shift was compared for Ga. Measured with Sc alone, in other stacks: −0.05 V for a whole film of its oxide, with fixed charge taken out (Adachi et al., ECS Transactions 11(4), 157, 2007).", "limits": "There is no silicon channel, gate metal or fixed charge, and the layer was put at the interface by hand. The potentials have no explicit long-range electrostatics. PET-MAD's energies favour large dipoles more than r²SCAN's do, so it probably exaggerates differences between layers. The slab's free faces can set its gap. The melt's height is fixed by an assumed volume for each oxide, which the added thickness mostly repeats.", "note": "This is one small glass. Its step scatters from glass to glass by 0.6 to 1.2 V, depending on the layer, so only the mean of many is a prediction. A state's shares are as the DFT code divides it among the atoms, and another division would give other shares.", "zero_of_the_shifts": "The blank only adds HfO₂ to HfO₂, which should shift nothing, yet its vacuum step lies 0.26 ± 0.05 V from that of the stack with no layer, for an unknown cause. So the zero of these shifts is unsure by about that much, and those from the blank were mostly more negative than the measured ones. This layer's mean shift is negative from the blank and positive from the stack with no layer, so the calculation doesn't show which way it moves a threshold.", "threshold_shift_of_all_cells_V": {"mean": -0.052, "standard_error": 0.061, "cells": 126, "mean_from_the_stack_with_no_layer": 0.207}, "r2SCAN": {"vacuum_step_hafnia_less_silica_eV": -2.032, "slab_gap_eV": 4.382, "highest_filled_state_shares": {"Si": 0.0, "O": 0.95, "Hf": 0.04, "Sc": 0.0, "Ga": 0.0}, "lowest_empty_state_shares": {"Si": 0.03, "O": 0.51, "Hf": 0.14, "Sc": 0.09, "Ga": 0.24}, "threshold_shift_V": 0.338, "largest_force_left_eV_per_angstrom": 0.118, "dopants": {"Ga": {"effective_coordination_number": 3.8, "oxygen_bond_angstrom": 1.86, "share_of_its_oxygens_on_Si": 0.57, "share_of_its_oxygens_on_Hf": 0.5}, "Sc": {"effective_coordination_number": 4.79, "oxygen_bond_angstrom": 2.074, "share_of_its_oxygens_on_Si": 0.33, "share_of_its_oxygens_on_Hf": 0.78}}, "Si_O_Si_bridges": 40, "oxygens_on_one_Si": 16, "O_O_bonds": 0}, "structure_from_the_learned_potentials": {"cell_angstrom": [10.5, 10.5, 29.0], "elements": "Si O O O O O Si O O O O O Si Si O Si O O O Si O O O Si O Si Si Si O O Si Si O Si Si Si O O O Si Si O Si O O Si O O O O O Si O Si O O O O Si O Si O Si O O O O O O O O O O O O O O O Hf Hf O O O O O Hf Hf Hf Hf O O O O O O O Hf O Hf Hf O Hf O Hf Hf O O O O O Hf O O O O O O Hf O O O Hf O O Hf Hf O Hf O O Hf O Hf Hf O Hf O O O O O O Hf Hf Sc O O O O Sc Ga O Sc Ga O Ga Ga O Sc O O O O O", "tags": "11011111001111111000010010000111011000100000100000101010101000101110011111122212122121211121221121222221222111211212211212111112221221221112221111111111111111111111", "positions_angstrom": [[9.607, 1.359, 11.718], [1.383, 4.369, 12.682], [5.498, 1.942, 7.973], [5.458, 7.73, 11.992], [10.024, 2.509, 12.777], [3.702, 7.897, 9.943], [2.532, 6.862, 9.62], [1.032, 6.928, 13.382], [8.62, 5.064, 6.874], [3.021, 6.167, 8.18], [3.146, 1.102, 12.666], [7.006, 5.38, 12.751], [4.983, 8.519, 10.679], [6.962, 1.122, 12.298], [3.942, 5.871, 16.081], [5.16, 7.019, 16.242], [3.864, 3.543, 17.929], [2.45, 4.68, 5.97], [6.457, 4.384, 8.202], [3.416, 8.642, 6.434], [3.221, 0.674, 7.613], [8.058, 5.862, 9.52], [1.993, 8.897, 7.23], [6.089, 3.212, 7.151], [9.574, 4.934, 11.711], [8.752, 9.887, 7.496], [2.376, 6.126, 6.665], [6.188, 8.374, 7.985], [5.011, 3.895, 6.148], [3.696, 1.749, 10.087], [1.987, 5.881, 12.588], [4.186, 1.031, 11.443], [9.232, 0.253, 6.196], [6.493, 5.278, 14.276], [10.307, 4.097, 12.847], [0.744, 7.982, 7.757], [3.233, 3.182, 7.966], [9.786, 8.64, 7.668], [1.101, 7.573, 9.287], [7.53, 5.58, 7.989], [8.826, 3.444, 6.775], [0.48, 1.343, 7.813], [0.002, 1.269, 6.254], [3.533, 9.895, 5.404], [2.306, 6.058, 11.002], [3.462, 3.5, 6.367], [7.404, 2.807, 6.303], [4.726, 8.61, 7.368], [8.807, 0.345, 8.815], [3.287, 2.171, 5.46], [5.192, 4.284, 14.36], [3.953, 1.818, 8.515], [10.134, 1.97, 15.687], [2.821, 0.724, 6.007], [3.339, 5.794, 13.487], [9.991, 2.781, 5.847], [5.544, 1.772, 11.952], [9.069, 2.975, 8.317], [3.728, 4.843, 14.735], [6.768, 6.92, 7.567], [9.789, 1.638, 8.874], [0.836, 6.633, 6.827], [3.348, 0.362, 14.127], [7.237, 9.408, 7.321], [4.552, 10.032, 11.035], [10.436, 1.664, 10.352], [9.889, 4.382, 14.405], [3.229, 7.18, 5.753], [1.272, 0.677, 5.493], [7.505, 4.682, 15.392], [8.052, 1.652, 11.232], [6.177, 8.554, 9.58], [1.073, 5.774, 16.446], [9.102, 3.62, 17.856], [9.472, 0.282, 17.794], [10.141, 5.332, 23.547], [2.084, 5.338, 23.586], [7.652, 3.59, 21.778], [2.693, 1.898, 18.349], [0.936, 0.082, 23.167], [6.635, 3.542, 18.01], [10.179, 3.581, 21.589], [2.085, 8.831, 23.586], [6.259, 8.549, 19.673], [4.886, 5.344, 23.528], [0.068, 0.087, 19.432], [3.517, 8.836, 22.052], [10.427, 3.583, 19.408], [2.812, 8.982, 17.84], [3.716, 9.061, 19.824], [4.887, 1.843, 23.53], [1.47, 8.646, 16.332], [10.178, 7.084, 21.59], [4.927, 7.088, 21.569], [9.096, 8.963, 19.95], [9.109, 1.854, 19.899], [8.769, 5.339, 22.074], [3.752, 5.185, 19.869], [8.769, 1.839, 22.074], [0.937, 7.084, 23.168], [7.654, 7.091, 21.778], [6.177, 0.092, 23.161], [4.886, 8.841, 23.526], [0.343, 0.084, 16.015], [0.938, 3.583, 23.169], [2.398, 0.084, 21.768], [4.926, 3.587, 21.573], [1.028, 8.673, 19.135], [6.806, 9.424, 14.857], [1.01, 5.481, 19.259], [6.179, 3.59, 23.161], [9.671, 9.248, 15.017], [7.188, 1.576, 16.289], [7.326, 5.341, 23.591], [1.147, 1.856, 19.731], [2.401, 3.587, 21.771], [10.142, 8.84, 23.546], [5.791, 0.086, 16.149], [1.566, 0.277, 17.782], [2.088, 1.833, 23.586], [4.492, 1.072, 15.068], [6.179, 7.091, 23.158], [6.881, 10.246, 18.007], [6.094, 6.578, 17.498], [2.579, 5.229, 17.885], [7.656, 5.255, 18.212], [3.278, 7.075, 18.221], [3.518, 1.836, 22.054], [7.329, 1.843, 23.596], [7.65, 0.093, 21.78], [5.214, 3.591, 19.484], [7.326, 8.842, 23.592], [3.517, 5.338, 22.054], [5.304, 10.405, 19.535], [2.398, 7.086, 21.767], [8.768, 8.842, 22.072], [9.031, 5.283, 19.882], [1.336, 3.397, 17.784], [3.839, 1.833, 19.957], [4.925, 0.089, 21.573], [10.146, 1.833, 23.542], [10.177, 0.08, 21.587], [10.302, 7.099, 19.494], [7.822, 1.798, 18.223], [4.974, 6.938, 19.503], [4.183, 0.276, 17.8], [9.68, 10.457, 12.492], [1.929, 0.436, 14.888], [4.67, 8.558, 16.522], [0.509, 7.342, 15.215], [8.427, 10.017, 13.822], [7.616, 1.474, 13.764], [0.753, 3.796, 15.789], [7.958, 5.45, 11.234], [6.347, 5.356, 19.718], [7.773, 8.706, 18.643], [5.655, 8.825, 13.422], [6.952, 9.981, 12.436], [8.374, 2.818, 15.067], [2.646, 3.798, 15.266], [6.336, 1.704, 19.62], [5.955, 6.81, 14.796], [8.757, 7.193, 18.076], [3.971, 9.384, 13.856]]}, "structure_after_r2SCAN": {"cell_angstrom": [10.5, 10.5, 29.0], "elements": "Si O O O O O Si O O O O O Si Si O Si O O O Si O O O Si O Si Si Si O O Si Si O Si Si Si O O O Si Si O Si O O Si O O O O O Si O Si O O O O Si O Si O Si O O O O O O O O O O O O O O O Hf Hf O O O O O Hf Hf Hf Hf O O O O O O O Hf O Hf Hf O Hf O Hf Hf O O O O O Hf O O O O O O Hf O O O Hf O O Hf Hf O Hf O O Hf O Hf Hf O Hf O O O O O O Hf Hf Sc O O O O Sc Ga O Sc Ga O Ga Ga O Sc O O O O O", "tags": "11011111001111111000010010000111011000100000100000101010101000101110011111122212122121211121221121222221222111211212211212111112221221221112221111111111111111111111", "positions_angstrom": [[9.855, 1.347, 11.628], [1.637, 4.3, 12.76], [5.498, 1.942, 7.973], [5.457, 7.786, 12.028], [10.34, 2.448, 12.693], [3.643, 7.935, 10.016], [2.54, 6.85, 9.599], [1.424, 6.893, 13.271], [8.62, 5.064, 6.874], [3.021, 6.167, 8.18], [3.448, 1.343, 12.738], [7.554, 5.49, 12.797], [4.957, 8.543, 10.696], [7.211, 1.148, 12.157], [4.254, 5.874, 15.832], [5.445, 7.017, 16.075], [4.158, 3.488, 17.701], [2.45, 4.68, 5.97], [6.457, 4.384, 8.202], [3.416, 8.642, 6.434], [3.221, 0.674, 7.613], [8.117, 5.874, 9.492], [1.993, 8.897, 7.23], [6.089, 3.212, 7.151], [9.912, 4.813, 11.493], [8.752, 9.887, 7.496], [2.376, 6.126, 6.665], [6.188, 8.374, 7.985], [5.011, 3.895, 6.148], [3.756, 1.757, 10.095], [2.293, 5.776, 12.496], [4.364, 1.107, 11.43], [9.232, 0.253, 6.196], [6.92, 5.372, 14.273], [10.549, 4.04, 12.73], [0.744, 7.982, 7.757], [3.233, 3.182, 7.966], [9.786, 8.64, 7.668], [1.104, 7.558, 9.29], [7.53, 5.58, 7.989], [8.826, 3.444, 6.775], [0.48, 1.343, 7.813], [0.002, 1.269, 6.254], [3.533, 9.895, 5.404], [2.405, 5.889, 10.886], [3.462, 3.5, 6.367], [7.404, 2.807, 6.303], [4.726, 8.61, 7.368], [8.807, 0.345, 8.815], [3.287, 2.171, 5.46], [5.668, 4.317, 14.241], [3.953, 1.818, 8.515], [10.416, 1.911, 15.45], [2.821, 0.724, 6.007], [3.737, 5.635, 13.219], [9.991, 2.781, 5.847], [5.798, 1.792, 11.775], [9.069, 2.975, 8.317], [4.15, 4.794, 14.534], [6.768, 6.92, 7.567], [9.789, 1.638, 8.874], [0.836, 6.633, 6.827], [3.751, 0.794, 14.242], [7.237, 9.408, 7.321], [4.567, 10.052, 11.13], [10.631, 1.646, 10.252], [10.057, 4.357, 14.254], [3.229, 7.18, 5.753], [1.272, 0.677, 5.493], [7.84, 4.83, 15.51], [8.316, 1.732, 11.138], [6.131, 8.556, 9.582], [1.373, 5.684, 16.172], [9.382, 3.482, 17.566], [9.797, 0.202, 17.552], [10.459, 5.234, 23.283], [2.402, 5.24, 23.322], [7.97, 3.492, 21.514], [3.001, 1.823, 18.069], [1.254, -0.016, 22.903], [6.921, 3.414, 17.772], [10.496, 3.483, 21.325], [2.403, 8.733, 23.322], [6.564, 8.473, 19.434], [5.204, 5.246, 23.264], [0.388, 0.001, 19.207], [3.834, 8.738, 21.787], [10.723, 3.504, 19.109], [3.117, 8.893, 17.634], [4.016, 8.98, 19.579], [5.205, 1.745, 23.265], [1.803, 8.62, 16.078], [10.496, 6.986, 21.326], [5.245, 6.99, 21.305], [9.382, 8.87, 19.682], [9.425, 1.743, 19.649], [9.087, 5.241, 21.81], [4.066, 5.106, 19.634], [9.087, 1.742, 21.81], [1.254, 6.986, 22.904], [7.972, 6.993, 21.514], [6.495, -0.006, 22.897], [5.204, 8.743, 23.261], [0.64, 0.048, 15.876], [1.256, 3.485, 22.904], [2.716, -0.014, 21.504], [5.244, 3.489, 21.309], [1.314, 8.544, 18.898], [7.208, 9.408, 14.694], [1.307, 5.382, 18.969], [6.497, 3.492, 22.897], [10.024, 9.229, 14.834], [7.513, 1.5, 16.086], [7.644, 5.243, 23.327], [1.451, 1.809, 19.458], [2.719, 3.489, 21.507], [10.459, 8.742, 23.282], [6.0, 0.094, 15.899], [1.863, 0.152, 17.646], [2.406, 1.735, 23.322], [4.832, 1.558, 15.183], [6.497, 6.993, 22.894], [7.159, 10.163, 17.739], [6.37, 6.54, 17.306], [2.875, 5.146, 17.607], [7.94, 5.143, 17.838], [3.565, 6.978, 17.982], [3.836, 1.738, 21.79], [7.647, 1.745, 23.332], [7.968, -0.005, 21.515], [5.518, 3.516, 19.235], [7.644, 8.745, 23.328], [3.835, 5.241, 21.79], [5.606, 10.318, 19.279], [2.716, 6.988, 21.502], [9.086, 8.744, 21.808], [9.341, 5.179, 19.588], [1.619, 3.304, 17.461], [4.13, 1.738, 19.688], [5.243, -0.008, 21.308], [10.464, 1.735, 23.278], [10.495, -0.018, 21.323], [10.574, 6.987, 19.227], [8.109, 1.69, 18.019], [5.296, 6.827, 19.252], [4.472, 0.213, 17.552], [9.918, 10.423, 12.349], [2.342, 0.679, 15.002], [4.95, 8.527, 16.375], [0.786, 7.306, 15.06], [8.731, 10.021, 13.706], [7.869, 1.493, 13.617], [1.135, 3.713, 15.454], [8.285, 5.413, 11.165], [6.658, 5.262, 19.416], [8.055, 8.608, 18.368], [6.007, 8.934, 13.295], [7.192, 10.014, 12.231], [8.658, 2.792, 14.995], [3.075, 3.759, 15.093], [6.636, 1.602, 19.41], [6.302, 6.873, 14.671], [9.054, 7.114, 17.782], [4.645, 9.892, 14.134]]}, "run_times": ["melt and quench of 2 cells with the learned potential PET-MAD, 64 runs (164 atoms): 2,582 to 6,351 s each on 4 vCPUs (AMD EPYC, Intel Xeon).", "r²SCAN relaxation, 127 runs (164 atoms): 113 to 1,102 s each on 16 vCPUs (AMD EPYC, Intel Xeon).", "HSE06 single point, 4 runs (164 atoms): 692 to 893 s each on 16 vCPUs (AMD EPYC, Intel Xeon)."]}